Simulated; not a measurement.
{"formula": "Cu2ZnGeS4", "space_group": "I-4", "property": "phonon spectrum", "method": {"name": "harmonic phonons by finite displacements in r²SCAN", "program": "The DFT code for the forces and phonopy 4.13 for the interpolation, with our own scripts for the force constants and sums", "known_error": "In our tests of r²SCAN on insulators without moments, the highest optical frequency at Γ, without any longitudinal shift, was typically 1.3% from the measured one (91 crystals) and the entropy at 298 K 1.2% (62), with nine in ten within about 6 and 4%, but one soft polar mode was 30% too low."}, "notes": ["The force constants are from frozen waves at 4 distinct wavevectors, on a superlattice that is at least 10 Å across.", "The LO–TO splitting is from Born charges and ε∞ found by perturbation theory with r²SCAN.", "The optical frequencies at Γ are without the shift of the longitudinal modes.", "The sums over the modes are given whether or not the crystal survives to each temperature, and leave out anharmonicity and thermal expansion.", "An instability between the calculated wavevectors could be missed, as could a weak one to a uniform strain.", "The Debye temperature is that of a Debye spectrum with the same mean frequency, and can lie far from the usual one, which rests on the sound waves.", "The dispersion's lines are in the reciprocal axes of the conventional cell, and run from Γ up to the wave that doubles the primitive cell. A point with * is interpolated, which is least sure for the lowest branches, and can make a real mode imaginary. At ζ = 0 the longitudinal modes have their shift for that direction.", "Wavevectors q are in the reciprocal axes of the conventional cell.", "The remaining notes are on the crystal's structure and ground state.", "r²SCAN puts Cu's and Ag's filled d levels too high, so such a compound's gap is typically 0.6 to 1.1 eV too narrow, and can close."], "structure": {"cell": {"a": 5.308, "c": 10.526}, "sites": [["Cu", "2a", 0, 0, 0], ["Cu", "2c", 0, 0.5, 0.25], ["Zn", "2b", 0, 0, 0.5], ["Ge", "2d", 0, 0.5, 0.75], ["S", "8g", 0.2423, 0.2501, 0.8729]], "relaxed_in": "r²SCAN", "starting_structure": "a calculated one from the Materials Cloud three-dimensional crystals database, as copied in the data set Massive Atomic Diversity"}, "values": {"has_imaginary_modes": false, "highest_frequency_cm-1": 389, "optical_frequencies_at_gamma_cm-1": [81, 81, 99, 106, 117, 117, 165, 165, 189, 254, 267, 267, 297, 300, 300, 300, 339, 341, 358, 358, 367], "highest_longitudinal_frequency_at_gamma_cm-1": 387, "frequencies_at_zone_boundary_cm-1": {"q = (1/2, 1/2, 0)": [67, 71, 72, 73, 76, 81, 106, 107, 148, 155, 173, 178, 260, 262, 268, 278, 291, 306, 328, 332, 344, 360, 364, 374], "q = (1/2, 0, 1/2)": [71, 73, 83, 86, 89, 102, 112, 114, 137, 154, 166, 174, 250, 276, 278, 280, 293, 306, 322, 324, 332, 358, 376, 381], "q = (0, 0, 1)": [72, 72, 79, 79, 87, 96, 96, 96, 141, 147, 174, 174, 262, 266, 266, 292, 302, 302, 320, 329, 337, 361, 361, 389]}, "dispersion_cm-1": {"(ζ, 0, 0)": {"ζ = 0": [0, 0, 0, 81, 81, 99, 106, 117, 117, 165, 165, 189, 254, 267, 274, 297, 300, 300, 310, 339, 341, 358, 367, 376], "ζ = 1/4*": [46, 50, 74, 82, 84, 95, 105, 115, 117, 163, 165, 185, 252, 271, 274, 291, 296, 300, 317, 333, 338, 359, 369, 379], "ζ = 1/2*": [73, 76, 77, 81, 95, 105, 109, 114, 132, 158, 164, 176, 250, 276, 278, 282, 292, 305, 321, 326, 333, 358, 376, 380], "ζ = 3/4*": [72, 77, 80, 85, 88, 99, 100, 104, 143, 152, 170, 173, 253, 270, 278, 285, 298, 306, 316, 328, 333, 360, 371, 384], "ζ = 1": [72, 72, 79, 79, 87, 96, 96, 96, 141, 147, 174, 174, 262, 266, 266, 292, 302, 302, 320, 329, 337, 361, 361, 389]}, "(ζ, ζ, 0)": {"ζ = 0": [0, 0, 0, 81, 81, 99, 106, 117, 117, 165, 165, 189, 254, 267, 274, 297, 300, 300, 310, 339, 341, 358, 367, 376], "ζ = 1/8*": [29, 36, 58, 80, 84, 96, 106, 115, 118, 163, 166, 187, 253, 269, 275, 294, 297, 300, 314, 337, 338, 359, 366, 379], "ζ = 1/4*": [52, 67, 78, 82, 91, 100, 104, 108, 119, 159, 168, 182, 253, 268, 276, 288, 291, 301, 323, 334, 336, 361, 365, 380], "ζ = 3/8*": [65, 73, 75, 79, 83, 88, 101, 111, 137, 157, 171, 180, 256, 265, 271, 281, 291, 304, 328, 332, 339, 361, 364, 376], "ζ = 1/2": [67, 71, 72, 73, 76, 81, 106, 107, 148, 155, 173, 178, 260, 262, 268, 278, 291, 306, 328, 332, 344, 360, 364, 374]}, "(0, 0, ζ)": {"ζ = 0": [0, 0, 0, 81, 81, 99, 106, 117, 117, 165, 165, 191, 267, 267, 267, 297, 300, 300, 300, 341, 342, 358, 358, 387], "ζ = 1/4*": [24, 24, 41, 81, 81, 98, 106, 114, 114, 166, 166, 188, 265, 267, 267, 297, 300, 300, 303, 338, 343, 359, 359, 388], "ζ = 1/2*": [46, 46, 77, 81, 81, 95, 105, 108, 108, 170, 170, 179, 262, 267, 267, 297, 301, 301, 310, 334, 341, 360, 360, 388], "ζ = 3/4*": [63, 63, 80, 80, 88, 96, 100, 100, 120, 164, 173, 173, 261, 267, 267, 294, 302, 302, 316, 331, 338, 361, 361, 389], "ζ = 1": [72, 72, 79, 79, 87, 96, 96, 96, 141, 147, 174, 174, 262, 266, 266, 292, 302, 302, 320, 329, 337, 361, 361, 389]}}, "density_of_states": {"bin_width_cm-1": 20, "percent_of_modes": [0, 0, 2, 10, 12, 10, 2, 4, 9, 1, 0, 0, 4, 8, 8, 6, 10, 3, 8, 2]}, "mean_frequency_cm-1": 213, "mean_frequency_by_element_cm-1": {"Cu": 119, "Zn": 148, "Ge": 203, "S": 278}, "debye_temperature_of_the_mean_frequency_K": 408, "widest_gap_cm-1": 58, "branch_groups": [{"branches": 12, "range_cm-1": [0, 191], "kinetic_energy_percent": {"Cu": 46, "Zn": 21, "Ge": 17, "S": 17}}, {"branches": 9, "range_cm-1": [249, 344], "kinetic_energy_percent": {"S": 87}}, {"branches": 3, "range_cm-1": [358, 389], "kinetic_energy_percent": {"S": 72, "Ge": 27}}], "zero_point_energy_meV_per_atom": 39.5, "vibrational_free_energy_meV_per_atom": {"50 K": 39, "100 K": 36, "200 K": 19, "298 K": -7, "600 K": -128, "1000 K": -348}, "vibrational_entropy_J_per_K_mol_atoms": {"50 K": 3.2, "100 K": 9.7, "200 K": 21.3, "298 K": 29.8, "600 K": 46.3, "1000 K": 58.8}, "isochoric_heat_capacity_J_per_K_mol_atoms": {"50 K": 6.2, "100 K": 13.0, "200 K": 20.0, "298 K": 22.5, "600 K": 24.3, "1000 K": 24.7}, "isochoric_specific_heat_at_298_K_J_per_g_K": 0.457, "mean_on_site_force_constant_N_per_m": {"Cu": 66, "Zn": 110, "Ge": 230, "S": 160}, "rms_displacement_along_one_axis_at_298_K_Å": {"Cu": 0.117, "Zn": 0.103, "Ge": 0.083, "S": 0.089}, "rms_displacement_along_one_axis_at_0_K_Å": {"Cu": 0.052, "Zn": 0.048, "Ge": 0.04, "S": 0.049}, "rms_displacement_by_axis_at_298_K_Å": {"Cu": {"c": 0.117, "perpendicular to c": 0.117}, "Zn": {"c": 0.102, "perpendicular to c": 0.104}, "Ge": {"c": 0.082, "perpendicular to c": 0.083}, "S": {"c": 0.09, "perpendicular to c": 0.089}}}, "measured": ["Measured on Cu2ZnGeS4 (I-42m): Debye temperature 340 K (polycrystal, from elastic constants, from ultrasonic pulse-echo speeds of sound)."], "ground_state": {"method": "r²SCAN", "program": "dft", "energy_above_hull_meV_per_atom": 0, "magnetic_order": "none"}, "notes_on_the_results": {"notes": ["The zone's boundary is listed only where a wave doubles the cell. The softest mode there has 60% of its kinetic energy on Cu, 22% on S and 18% on Zn, and moves the atoms mostly perpendicular to c. Cu moves furthest."]}, "run_times": {"this_property": ["r²SCAN single point, 15 runs (8 atoms, 6×6×6 k-mesh): 15 to 26 s each on 4 vCPUs (AMD EPYC), summing to 6.0 min.", "r²SCAN single point, 44 runs (16 atoms, 108 k-points): 11 to 31 s each on 16 vCPUs, summing to 11 min.", "r²SCAN DFPT permittivity and Born charges with their ground state (8 atoms, 144 k-points, 9×9×9 k-mesh for the density and further k-points of its own for the field's response): 36 s on 16 vCPUs (AMD EPYC).", "phonopy, phonon spectrum and thermal properties from given force constants (8 atoms): 4 s on 4 vCPUs (Intel Xeon).", "phonopy, phonon density of states from given force constants (8 atoms): 2 s on 4 vCPUs (AMD EPYC).", "phonopy, phonon dispersion from given force constants (8 atoms): 2 s on 4 vCPUs (AMD EPYC).", "Together these used 3.4 vCPU-hours."]}}